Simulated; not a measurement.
{"formula": "Hf2Ni2InSb", "space_group": "I-42d", "property": "spin–orbit splittings at the band edges", "method": {"name": "r²SCAN with spin–orbit coupling", "program": "dft", "known_error": "In our tests on 11 semiconductors with no atom heavier than tellurium, r²SCAN's split-off energies were typically 5% under the measured ones (in Carrier and Wei, arXiv:cond-mat/0403409), while its gaps are usually too narrow, and its spin splittings have had only one test against measurement (Sakano et al., arXiv:1205.3005)."}, "notes": ["The bands, and so the gap, were made self-consistent with spin–orbit coupling, with no atom moved.", "The remaining notes are on the crystal's structure and ground state.", "In an intermetallic compound, boride, carbide or silicide of a transition metal, the gap in r²SCAN can be too wide as well as too narrow."], "values": {"r²SCAN_gap_without_the_coupling_eV": 0.49, "r²SCAN_gap_with_the_coupling_eV": 0.42, "valence_top_at": "Γ", "conduction_bottom_at": "Γ", "valence_split_off_energy_eV": 0.1, "valence_spin_splitting_meV": 0, "valence_spin_splitting_coefficient_α_eV_Å": "under 0.05", "conduction_spin_splitting_meV": 0, "conduction_spin_splitting_coefficient_α_eV_Å": "under 0.05"}, "structure": {"cell": {"a": 6.07, "c": 12.166}, "sites": [["Hf", "8c", 0, 0, 0.2454], ["Ni", "8d", 0.2603, 0.25, 0.125], ["In", "4a", 0, 0, 0], ["Sb", "4b", 0, 0, 0.5]], "relaxed_in": "r²SCAN", "starting_structure": "a calculated one from the Open Quantum Materials Database"}, "ground_state": {"method": "r²SCAN", "program": "dft", "energy_above_hull_meV_per_atom": 0, "magnetic_order": "none"}, "notes_on_the_results": {"notes": ["Without the coupling, the valence edge at Γ has three levels within 22 meV. With it, the second pair of levels there lies 98 meV lower than the first, and the third 114 meV lower. That fits one threefold level which the crystal field has split, with a split-off energy of 105 meV, though the levels' orbitals weren't examined. The coupling has the reverse of its sign in p orbitals, so papers often give this energy a minus sign.", "Without the coupling, the conduction edge isn't a threefold level that lies clear of the other bands, so it gets no split-off energy.", "Spins at the valence edge: the band's two branches lie within 1 meV of each other. Near Γ they have no splitting that is linear in k, or one with a coefficient under 0.05 eV Å. The fit gives about 0.040, which is too small to be resolved here.", "Spins at the conduction edge: the band's two branches lie within 1 meV of each other. Near Γ they have no splitting that is linear in k, or one with a coefficient under 0.05 eV Å."]}, "run_times": {"this_property": ["r²SCAN+SOC single point with band energies (12 atoms, 75 k-points, with a search for the band edges over many further k-points): 59 s on 16 vCPUs (AMD EPYC)."]}}